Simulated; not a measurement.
{"formula": "Rh6PtAl", "space_group": "C2/m", "property": "optical response and colour of a metal", "method": {"name": "r²SCAN", "program": "dft", "known_error": "In our tests on 21 metals, its reflectance near 633 nm missed the measured one by 4 percentage points in the median, but by 19 to 28 in copper, TiN and AuAl₂, and in an earlier test by 38 in VN."}, "notes": ["The spectrum is that of independent particles, without local fields or spin–orbit coupling. The free electrons' damping isn't calculated, but taken as 0.1 eV. The transitions between bands are smeared by 0.1 eV, and their lifetimes, which would smooth peaks and dips, are left out.", "A reflectance is a flat surface's at normal incidence, and the colour is that of its mirror reflection in daylight. They and ε are means over polarisations. The film is free-standing and has that mean ε, and the sunlight is AM1.5G. The sphere is far smaller than the wavelength, and a value for a range is a mean over photon energy.", "The lowest plasmon is taken as the first energy at which ε₁ rises through zero with an ε₂ under 2, or under 5 if that zero is sharp."], "values": {"unscreened_plasma_energy_of_free_electrons_eV": 3.67, "least_unscreened_plasma_energy_over_polarisations_eV": 3.29, "polarisation_of_plasmon_and_onset": "in the direction in which the crystal conducts best", "lowest_plasmon_eV": null, "interband_onset_eV": null, "reflectance_percent": {"450 nm": 72, "550 nm": 76, "633 nm": 78, "650 nm": 78}, "permittivity_at_633_nm": {"ε1": -29, "ε2": 32}, "interband_ε2": {"0.5 eV": 196, "0.75 eV": 134, "1 eV": 102, "1.25 eV": 79, "1.5 eV": 57, "2 eV": 31, "3 eV": 15, "5 eV": 5.1}, "plasmonic_quality_−ε1/ε2_at_633_nm": 0.89, "colour_CIELAB": {"L*": 90, "a*": 1, "b*": 3, "C*": 3}, "sunlight_absorbed_by_an_opaque_piece_percent": 23, "daylight_through_a_10_nm_film_percent": 12, "width_of_hyperbolic_range_eV": 0.0, "absorption_of_a_small_sphere_in_water_um2_per_um3": {"400 to 700 nm": 8.7, "700 to 1350 nm": 1.8}, "mean_interband_ε2_from_800_to_2500_nm": 106}, "structure": {"cell": {"a": 8.51, "b": 3.829, "c": 7.653, "beta": 116.98}, "sites": [["Rh", "4i", 0.2453, 0, 0.8673], ["Rh", "4i", 0.2517, 0, 0.3787], ["Rh", "4i", 0.5, 0, 0.2534], ["Pt", "2a", 0, 0, 0], ["Al", "2c", 0, 0, 0.5]], "relaxed_in": "r²SCAN", "starting_structure": "a calculated one from the Alexandria database"}, "ground_state": {"method": "r²SCAN", "program": "dft", "energy_above_hull_meV_per_atom": 46, "magnetic_order": "none"}, "notes_on_the_results": {"notes": ["The free electrons' plasma energy is 3.67 eV (3.9 along b, 3.8 at 28° from a and 3.3 at 55° from c). The plasmon is given for light polarised in the direction in which the crystal conducts best. That polarisation's ε₁ first rises through zero at 8.01 eV, but with an ε₂ of 2.8 that is too damped to count as a plasmon. With such a loss a zero counts only if its width is under a fifth of its energy, and this one's width is more than that energy. That polarisation has no plasmon up to 24 eV.", "For light polarised in the direction in which the crystal conducts best, the ε₂ of the transitions between bands is already over 1 at 0.3 eV, the lowest energy that is looked at, so no onset is given.", "At 633 nm, depending on the polarisation, the reflectance runs from 77 to 80%, a contrast of 3 points.", "The absorption of a small sphere of it in water has no strong, clear peak between 0.5 and 5 eV, but rises to 99 μm² per μm³ by 5 eV. The sphere's plasmon needs ε₁ near −3.5 and a small ε₂."]}, "run_times": {"this_property": ["r²SCAN single point with independent-particle optics (8 atoms, 540 k-points, 133 bands, k·p interpolation between the k-points): 2.5 min on 4 vCPUs (AMD EPYC)."]}}